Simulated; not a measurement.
{"formula": "PbAl4O7", "space_group": "Pmn2_1", "property": "refractive index and optical absorption", "method": {"name": "r²SCAN with spin–orbit coupling, by independent particles, with the shift that would give HSE06's gap without the coupling, and without excitons, local fields or phonons", "program": "dft", "known_error": "In our tests it missed 15 measured gaps of compounds of Tl, Pb or Bi by 0.4 eV on average, mostly too low, and eight refractive indices were 4% too high."}, "notes": ["Each transition is smeared by 0.1 eV, which limits how well an onset is placed.", "The remaining notes are on the crystal's structure and ground state.", "The gap in r²SCAN is typically 20 to 30% too narrow, by our tests.", "With spin–orbit coupling a gap in r²SCAN is usually too narrow, so it needn't be nearer the real one than the gap without."], "values": {"refractive_index_at_long_wavelengths": 1.74, "electronic_permittivity": 3.03, "refractive_index_at_589_nm": 1.77, "refractive_index_at_589_nm_by_polarisation": {"along a": 1.77, "along b": 1.78, "along c": 1.76}, "birefringence_at_long_wavelengths": 0.021, "birefringence_at_589_nm": 0.024, "abbe_number": 35, "onset_of_direct_absorption_at_1_per_μm_eV": 5.27, "onset_above_band_gap_eV": 0.49, "onset_of_direct_absorption_at_10_per_μm_eV": 5.37, "direct_absorption_at_589_nm_per_μm": 0, "efficiency_of_an_ideal_solar_cell_0.5_μm_thick_by_direct_absorption_percent": 0.0}, "structure": {"cell": {"a": 12.741, "b": 5.164, "c": 4.938}, "sites": [["Pb", "2a", 0, 0.1661, 0], ["Al", "4b", 0.1199, 0.6733, 0.3793], ["Al", "4b", 0.2475, 0.1739, 0.366], ["O", "2a", 0, 0.7992, 0.2667], ["O", "4b", 0.1312, 0.3441, 0.2949], ["O", "4b", 0.1389, 0.7187, 0.7205], ["O", "4b", 0.2212, 0.8629, 0.2169]], "relaxed_in": "r²SCAN", "starting_structure": "a calculated one from the Alexandria database"}, "ground_state": {"method": "r²SCAN", "program": "dft", "energy_above_hull_meV_per_atom": 56, "magnetic_order": "none"}, "notes_on_the_results": {"notes": ["Every transition is moved up by 0.89 eV, which without the coupling would make the least direct gap 5.69 eV, as in HSE06. The coupling narrows r²SCAN's least direct gap by 0.42 eV, to 4.37 eV, which the shift makes 5.27 eV. It narrows r²SCAN's band gap by 0.29 eV, and the same change turns the 5.06 eV in HSE06 into 4.77 eV.", "All polarisations reach 1 per μm together, at 5.27 eV.", "Up to 12 eV, the mean ε₂, smoothed by 0.1 eV, has peaks of 1.9 at 5.6 eV, 3.6 at 7.4 eV and 2.1 at 10.5 eV.", "Without the coupling, by the same functional and shift, absorption would reach 1 per μm at 5.69 eV, which is 0.63 eV above its band gap of 5.06 eV; the spread between polarisations would be 0.11 eV; the index at 589 nm would be 1.76; the Abbe number would be 39.2; a film's efficiency would be 0.0%."]}, "run_times": {"this_property": ["r²SCAN single point (24 atoms, 32 k-points): 23 s on 4 vCPUs (Intel Xeon).", "HSE06 single point with band energies (24 atoms, 18 k-points, bands at 7 k-points): 32 s on 16 vCPUs (Intel Xeon).", "r²SCAN+SOC single point with band energies (24 atoms, 32 k-points, with a search for the band edges over many further k-points): 19 s on 16 vCPUs (Intel Xeon).", "r²SCAN+SOC single point with independent-particle optics (24 atoms, 72 k-points, 1,944-point k-mesh for the optics, 278 bands): 31 min on 16 vCPUs (Intel Xeon).", "r²SCAN single point with independent-particle optics (24 atoms, 72 k-points, 1,944-point k-mesh for the optics, 139 bands): 88 s on 16 vCPUs (AMD EPYC).", "r²SCAN single point with independent-particle optics (24 atoms, 60 k-points, 30-point k-mesh for the optics, 139 bands, k·p interpolation between the k-points): 2.8 min on 4 vCPUs (Intel Xeon).", "Together these used 9.1 vCPU-hours."]}}